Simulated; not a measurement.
{"fragment": "CHNC", "formula": "C2HN", "face": "Ru(10-11)", "about": "Part of a network of reactions for the thermal atomic layer deposition of Ru on itself. The slab was cut from the crystal at rev-vdW-DF2's lattice (a = 2.711, c = 4.276 Å), and is 6.5 Å thick, with its lowest 50% of atoms held. In rev-vdW-DF2 its surface energy is 10% above that of the lowest face that was tried, (0001). In rev-vdW-DF2's tests of this slab with Cl, CO and an adatom, a finer k-mesh than the energies' moved an energy of adsorption by up to 0.02 eV (1.0%), a wider cell (where the site was the same) by 0.008 eV (0.4%), and more held layers by 0.09 eV (4.8%), where the percentages are of those energies' mean size.", "method": "Plane-wave PAW DFT. rev-vdW-DF2 made the structures and vibrations, from starts that learned potentials proposed, and r²SCAN+rVV10, optB88-vdW and RPBE are single points on those structures. optB88-vdW is close kin to rev-vdW-DF2, so their agreement shows little, and RPBE has no dispersion, so it binds large fragments too weakly. A star marks what is adsorbed. Each fragment is alone in its cell on a clean face, where a film that grows is crowded and rough. Energies are electronic, with no zero-point energy unless they say so. The slab is Ru56, with its lowest 28 atoms held, in a cell of 0.93 nm² by 22.5 Å, with a dipole correction. Its k-mesh is 2×2 shifted for structures and 3×3 for energies, which are extrapolated from a Gaussian smearing of 0.2 eV. Each energy had a search for lower electronic states. rev-vdW-DF2's also tested for a magnet, and the other methods have spin only where it found one. Free molecules and solids were relaxed in rev-vdW-DF2 too, in cells and meshes of their own, and each method has one cutoff for them and the slab. Atoms count as bonded within 1.22 times the sum of their covalent radii plus 0.1 Å, and hollows of different stacking aren't told apart. Wavenumbers are with the slab held still, so by the reduced mass the stretch of a bond to one of its atoms is too low, by up to about half where that atom is much the lighter.", "search": "The learned potential PET-MAD relaxed 112 starts, which were made by docking it at random sites. It then tried 64 changes to the lowest. Another learned potential relaxed 144 more starts. DFT relaxed 5 of the proposed structures.", "known_errors": ["Against 9 binding energies of H, O and small molecules on Ru, Rh and Ir, derived from measurements, the mean absolute error was 0.33 eV (29% of the mean size) in rev-vdW-DF2, 0.49 (43%) in r²SCAN+rVV10, 0.33 (29%) in optB88-vdW and 0.29 (25%) in RPBE. In rev-vdW-DF2, all of them were too strong. RPBE's error is mostly that of NH₃ and two alkanes, which it binds too weakly or not at all. In rev-vdW-DF2, 7 differences between them of over 0.2 eV (0.61 on average) were 25% off, and 100% had the right sign. So rev-vdW-DF2 missed our pass mark (0.2 eV and 25%, with differences under 50% off and 85% right in sign). Trends between faces are barely tested. No measured case had a halogen, a precursor or a large ligand, or was on Mo or a compound.", "A random 75 early fragments were searched again, about three times as hard and from another seed. In rev-vdW-DF2 that found a state over 0.1 eV lower (3% of a mean formation energy) in 6 of them, by at most 0.8 eV. The larger ones among them had had about 50 to 65 starts on PET-MAD, where later ones have 112."], "first_starts_that_became_something_else_on_PET-MAD": {"CNC* + H*": 2}, "formation_energy_eV": {"reaction": "2 CH4(g) + NH3(g) → CHNC* + 5 H2(g)", "rev-vdW-DF2": 2.57, "r²SCAN+rVV10": 2.85, "optB88-vdW": 2.7, "RPBE": 3.74, "range": "1.17 eV, 39% of their mean size (0.28 eV without RPBE)", "signs": "agree"}, "in_rev-vdW-DF2": {"bonded": "C to 4 Ru; N to 2 Ru; C to 2 Ru", "bonds_to_the_slab_Å": {"C1–Ru(s)": [2.01, 2.02, 2.46, 2.49], "N2–Ru(s)": [2.07, 2.29], "C3–Ru(s)": [2.06, 2.09]}, "own_bonds_Å": {"C1–N2": 1.35, "N2–C3": 1.42, "C3–H4": 1.1}, "bader_charge_e": -0.92, "bader_charges_e": {"C1": 0.07, "N2": -1.1, "C3": 0.02, "H4": 0.09}, "work_function_eV": {"clean": 5.2, "with_it": 5.0}, "d_band_centre_of_the_bonded_atoms_when_clean_eV": -1.38, "largest_move_of_a_slab_atom_Å": 0.11, "wavenumbers_cm-1": "177 258 343 391 427 495 524 657 864 1032 1183 3012", "poses_and_their_eV_above_it_on_the_structures_mesh": [["C to 4 Ru; N to 2 Ru; C to 2 Ru", 0.0], ["C to 4 Ru; N to 1 Ru; C to 2 Ru", 0.09], ["C to 3 Ru; N to 1 Ru; C to 2 Ru", 0.18], ["C to 3 Ru; N to 1 Ru; C to 2 Ru", 0.3]], "structure_Å": "C1 0.00 0.00 1.02; N2 1.29 -0.20 1.38; C3 2.44 0.64 1.50; H4 2.58 1.14 2.46; Ru(s) 1.59 1.37 -0.26; Ru(s) 1.59 -1.45 -0.24; Ru(s) -1.09 1.39 0.07; Ru(s) -1.10 -1.40 0.08; Ru(s) 3.80 -0.01 0.10"}, "run_times": ["a search for a fragment's poses with the learned potential PET-MAD (60 atoms): 341 s on 16 vCPUs (Intel Xeon).", "relaxations with a learned potential, and not DFT (60 atoms): 18 s on one shared H100.", "rev-vdW-DF2 relaxation of a slab, 6 runs (56 to 60 atoms): 27 to 270 s each on 16 vCPUs (AMD EPYC, Intel Xeon).", "rev-vdW-DF2 single point on a slab, with a search for lower electronic states, 4 runs (56 to 60 atoms): 19 to 575 s each on 16 vCPUs (AMD EPYC, Intel Xeon).", "r²SCAN+rVV10 single point on a slab, with a search for lower electronic states, 2 runs (56 to 60 atoms): 134 to 262 s each on 16 vCPUs (AMD EPYC, Intel Xeon).", "optB88-vdW single point on a slab, with a search for lower electronic states, 2 runs (56 to 60 atoms): 45 to 79 s each on 16 vCPUs (AMD EPYC, Intel Xeon).", "RPBE single point on a slab, with a search for lower electronic states, 2 runs (56 to 60 atoms): 56 to 65 s each on 16 vCPUs (Intel Xeon).", "rev-vdW-DF2 force constants of an adsorbate by finite differences in the DFT code (60 atoms): 617 s on 16 vCPUs (Intel Xeon)."]}